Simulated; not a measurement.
{"step": "iPr-amd* → CH3CH(CH3)NCCH3* + CH3CH(CH3)N*", "abbreviations": {"iPr-amd": "N,N'-diisopropylacetamidinate, C8H17N2"}, "face": "Ni₂Al₃(10-11)", "about": "Part of a network of reactions for the thermal atomic layer deposition of Ni2Al3 on itself. The slab was cut from the crystal at rev-vdW-DF2's lattice (a = 4.023, c = 4.895 Å), and is 8.5 Å thick, with its lowest 56% of atoms held and Al outermost. In rev-vdW-DF2 it had the lowest surface energy of 27 endings of 9 low-index faces that aren't polar, each in its smallest cell, at chemical potentials midway between those of the film's equilibria with its two neighbouring solids. In rev-vdW-DF2's tests of this slab with Cl, CO and an adatom, a finer k-mesh than the energies' moved an energy of adsorption by up to 0.01 eV (0.9%), a wider cell (where the site was the same) by 0.01 eV (0.9%), and more held layers by 0.04 eV (2.9%), where the percentages are of those energies' mean size.", "method": "Plane-wave PAW DFT in our DFT code. rev-vdW-DF2 made the structures and vibrations, from starts that learned potentials proposed, and r²SCAN+rVV10, optB88-vdW and RPBE are single points on those structures. optB88-vdW is close kin to rev-vdW-DF2, so their agreement shows little, and RPBE has no dispersion, so it binds large fragments too weakly. A star marks what is adsorbed. Each fragment is alone in its cell on a clean face, where a film that grows is crowded and rough. Energies are electronic, with no zero-point energy unless they say so. The slab is Al96Ni48, with its lowest 80 atoms held, in a cell of 1.93 nm² by 27.5 Å, with a dipole correction. Its k-mesh is 2×2 shifted for structures and 3×3 for energies, which are extrapolated from a Gaussian smearing of 0.2 eV. Each energy had a search for lower electronic states. rev-vdW-DF2's also tested for a magnet, and the other methods have spin only where it found one. Wavenumbers are with the slab held still, so by the reduced mass the stretch of a bond to one of its atoms is too low, by up to about half where that atom is much the lighter. Reactants and products are each at their lowest found, and apart, from runs that aren't among those timed here. Atoms count as bonded within 1.22 times the sum of their covalent radii plus 0.1 Å, and hollows of different stacking aren't told apart.", "search": "The learned potential PET-MAD began 18 scans and 40 guesses with the bonds half made, and refined the lowest, which it also tried at 24 other places. Another learned potential climbed from 32 copies of the lowest tops. DFT tried 3 of the lowest paths, and a lower one may exist. Moves between sites and conformers are taken to be faster than the step. One calculator jumped between all these structures, which is the likely cause of any warning on its trajectory's energy.", "known_errors": ["Against 15 barriers of small molecules on Ru, Rh, Ir and NiAl, derived from measurements (three are those of functionals that match molecular beams, one of them RPBE), the mean absolute error was 0.41 eV (46% of the mean size) in rev-vdW-DF2, 0.50 (55%) in r²SCAN+rVV10, 0.35 (39%) in optB88-vdW and 0.16 (18%) in RPBE. On average rev-vdW-DF2 put the 7 from the gas 0.56 eV (77%) too low, the 5 splittings on the surface 0.29 eV (31%) too low and the 3 recombinations 0.28 eV (22%) too high. In rev-vdW-DF2, 29 differences between them of over 0.2 eV (0.87 on average) were 58% off, and 86% had the right sign. So rev-vdW-DF2 missed our pass mark (0.2 eV and 25%, with differences under 50% off and 85% right in sign). RPBE met it. Trends between faces are barely tested. No measured case had a halogen, a precursor or a large ligand, or was on Mo or a silicide.", "A random 162 steps were searched again on PET-MAD alone, about three times as hard and from another seed. In rev-vdW-DF2 its top was over 0.1 eV lower (about 14% of a typical barrier) in 24, and that much higher in 11. Only 10 of the lower ones were converged saddles that lead to the products, and those were at most 0.5 eV lower.", "As a test of the program alone, VASP made r²SCAN+rVV10 single points on the same structures for 1099 steps of smaller fragments without spin. Its barriers differed from our DFT code's by a mean 0.004 eV (0.6% of their mean size), and by at most 0.03."], "outcome": "The top is a saddle that was converged on DFT's forces, with a negative curvature along its mode. DFT relaxations from its two sides gave the structures before and after it. Those could stop at 0.05 eV/Å, so either may be a shelf and no true minimum.", "top_above_the_reactants_eV": {"rev-vdW-DF2": 0.56, "r²SCAN+rVV10": 0.57, "optB88-vdW": 0.48, "RPBE": 0.93, "range": "0.45 eV, 71% of their mean size (0.09 eV without RPBE)"}, "reaction_energy_eV": {"rev-vdW-DF2": -0.87, "r²SCAN+rVV10": -0.97, "optB88-vdW": -0.95, "RPBE": -0.47, "range": "0.50 eV, 61% of their mean size (0.10 eV without RPBE)", "signs": "agree"}, "rates": {"about": "By transition-state theory, at kT/h over the highest in free energy of the top and the two sides, with no tunnelling, diffusion or count of equivalent paths. Where two fragments meet, a constant is per site, and is to be multiplied by both coverages. The adsorbate's atoms vibrate harmonically on a rigid slab, with imaginary modes and those under 50 cm⁻¹ raised to that, which understates the entropy of what is loosely bound.", "°C": [200, 300, 400], "forward": {"rev-vdW-DF2_zero_point_change_to_the_top_eV": -0.12, "rev-vdW-DF2_prefactor_over_the_top_at_300_°C_per_s": "1.1e+12", "log10_rate_constant_per_s": {"rev-vdW-DF2": [7.3, 8.2, 8.8], "r²SCAN+rVV10": [7.2, 8.1, 8.7], "optB88-vdW": [8.2, 8.9, 9.4], "RPBE": [3.4, 5.0, 6.1], "range": [4.8, 3.9, 3.3], "range_without_RPBE": [1.0, 0.8, 0.7]}}, "backward": {"rev-vdW-DF2_zero_point_change_to_the_top_eV": 0.0, "rev-vdW-DF2_prefactor_over_the_top_at_300_°C_per_s": "7.5e+12", "log10_rate_constant_per_s": {"rev-vdW-DF2": [-2.4, 0.3, 2.2], "r²SCAN+rVV10": [-3.6, -0.7, 1.3], "optB88-vdW": [-2.4, 0.3, 2.2], "RPBE": [-2.1, 0.6, 2.4], "range": [1.5, 1.3, 1.1], "range_without_RPBE": [1.2, 1.0, 0.9]}}}, "in_rev-vdW-DF2": {"apart": {"iPr-amd*": "N to 1 Al (×2)", "CH3CH(CH3)N*": "N to 3 Al", "CH3CH(CH3)NCCH3*": "C to 2 Al; N to 2 Al"}, "along_the_path": {"before": {"eV_against_the_top_on_the_structures_mesh": -0.21, "parting_C5–N6_Å": 1.55, "bonded": "C to 1 Al; N to 2 Al; N to 1 Al"}, "top": {"eV_against_the_top_on_the_structures_mesh": 0.0, "parting_C5–N6_Å": 2.02, "bonded": "C to 1 Al; N to 2 Al; N to 1 Al"}, "after": {"eV_against_the_top_on_the_structures_mesh": -0.18, "parting_C5–N6_Å": 2.85, "bonded": "C to 1 Al; N to 2 Al; N to 1 Al"}}, "at_the_top": {"bonds_to_the_slab_Å": {"C5–Al(s)": [2.1], "N6–Al(s)": [1.89, 1.99], "N17–Al(s)": [1.88]}, "own_bonds_Å": {"C1–C5": 1.51, "N6–C7": 1.49, "C7–C9": 1.53, "C7–C13": 1.53, "C5–N17": 1.36, "N17–C18": 1.47, "C18–C20": 1.53, "C18–C24": 1.53}, "bader_charge_e": -2.44, "bader_charges_e": {"C1": 0.02, "C5": -0.01, "N6": -1.58, "C7": 0.32, "C9": 0.02, "C13": 0.01, "N17": -1.4, "C18": 0.36, "C20": 0.01, "C24": 0.02}, "work_function_eV": {"clean": 3.88, "with_it": 3.51}, "largest_move_of_a_slab_atom_Å": 0.46, "wavenumbers_cm-1": "230i 52 68 79 95 102 128 161 179 195 227 232 236 245 254 264 270 323 335 349 396 404 452 512 564 592 659 796 833 881 886 898 918 920 925 961 993 1064 1086 1106 1109 1137 1144 1162 1272 1285 1292 1300 1310 1338 1342 1344 1358 1363 1412 1418 1421 1427 1429 1436 1439 1442 1445 1452 2672 2898 2914 2916 2917 2932 2940 2972 2978 2983 2987 2995 3005 3013 3014 3016 3029", "structure_Å": "C1 0.00 0.00 2.99; H2 0.29 0.48 3.93; H3 -0.96 -0.51 3.16; H4 0.74 -0.78 2.76; C5 -0.17 0.95 1.82; N6 1.72 1.56 1.44; C7 2.70 1.84 2.52; H8 3.60 2.29 2.02; C9 2.22 2.91 3.51; H10 1.39 2.54 4.12; H11 3.04 3.20 4.18; H12 1.89 3.81 2.97; C13 3.23 0.60 3.26; H14 2.48 0.17 3.94; H15 3.54 -0.18 2.55; H16 4.11 0.87 3.86; N17 -0.96 2.05 1.96; C18 -1.34 2.61 3.26; H19 -0.61 2.28 4.02; C20 -1.33 4.14 3.24; H21 -0.35 4.53 2.93; H22 -1.57 4.54 4.24; H23 -2.10 4.52 2.54; C24 -2.72 2.09 3.68; H25 -3.49 2.43 2.96; H26 -2.74 0.99 3.70; H27 -3.00 2.46 4.68; Al(s) -0.52 -0.09 0.03; Al(s) 1.65 3.00 0.08; Al(s) 2.27 0.39 0.06; Al(s) -1.24 2.63 0.19"}}, "notes": ["Whatever has over nine atoms other than H is in a wider cell than the rest. Each energy is taken against its own cell's clean slab."], "run_times": ["a search for a fragment's poses with the learned potential PET-MAD (171 atoms): 1,919 s on 16 vCPUs (Intel Xeon).", "a search for a step's saddles with the learned potential PET-MAD (171 atoms): 1,960 s on 16 vCPUs (Intel Xeon).", "rev-vdW-DF2 search for a saddle and its ends in our DFT code, with the learned potential PET-MAD choosing the steps (171 atoms): 1,380 s on 16 vCPUs (AMD EPYC).", "rev-vdW-DF2 relaxation of a slab in our DFT code (144 atoms): 128 s on 16 vCPUs (Intel Xeon).", "rev-vdW-DF2 single point on a slab in our DFT code, with a search for lower electronic states, 2 runs (144 atoms): 99 to 707 s each on 16 vCPUs (AMD EPYC, Intel Xeon).", "r²SCAN+rVV10 single point on a slab in our DFT code, with a search for lower electronic states, 2 runs (144 to 171 atoms): 380 to 1,137 s each on 16 vCPUs (Intel Xeon).", "optB88-vdW single point on a slab in our DFT code, with a search for lower electronic states, 2 runs (144 to 171 atoms): 102 to 152 s each on 16 vCPUs (AMD EPYC, Intel Xeon).", "RPBE single point on a slab in our DFT code, with a search for lower electronic states, 2 runs (144 to 171 atoms): 76 to 99 s each on 16 vCPUs (AMD EPYC).", "searches for saddles and their ends with a learned potential, and not DFT (171 atoms): 28 s on one shared H100.", "a run of our DFT code that needed more memory (171 atoms): 396 s on 16 vCPUs (AMD EPYC).", "rev-vdW-DF2 single point on a slab in our DFT code, with a search for lower electronic states (171 atoms): 591 s on 32 vCPUs (Intel Xeon).", "rev-vdW-DF2 force constants of an adsorbate by finite differences in our DFT code, 5 runs (171 atoms): 1,285 to 3,239 s each on 16 vCPUs (AMD EPYC, Intel Xeon)."]}